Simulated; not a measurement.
{"formula": "Ca2Pt6GeP", "space_group": "Pmmn", "property": "orbital make-up of the electronic states", "method": {"name": "r²SCAN, with Löwdin's projections of the states", "program": "our DFT code", "known_error": "In our tests on 61 crystals, our DFT code and VASP agreed within 0.05 eV on a centre and 1 point on a share nine times in ten, but another choice of orbitals often changes a share by 10 to 60% of itself, and typically moves a centre by 0.1 eV, or by 0.3 for an early metal's d and 0.7 for a metal's p."}, "notes": ["Our DFT code projects the states on free atoms' orbitals, made orthogonal by Löwdin's method, and our own script averages over energy, so counts and shares are approximate.", "A shell's centre is the mean energy of the middle 80% of its filled states, over all its element's atoms, and its marks are the means around their 10% and 90% points. Its count includes its share of the bonds, so a formally empty shell has one too.", "Energies are from the Fermi level, and states are counted down to −12 eV, or −17 for Ge 4s, Ge 4p and P 3p. A shell may have gaps between its marks, so its centre is a mean and needn't be a level. Weight in a distant band can pull a mark far out, and the centre too.", "Densities of states are of both spins, and are converged to about 5%, except beside narrow peaks and in dips. Those at the Fermi level are averaged over about 0.1 eV, so beside a steep edge they take in its tail.", "The rest of the states lies in shells that aren't named, such as most elements' outer s, or in no orbital, as between the atoms. Most metals' empty p shells aren't projected on, so their neighbours' counts and shares take in part of that weight.", "The empty d shell of Ca is projected on for the shares, and not for the counts.", "The d shell of Ca is wide enough to take in part of the neighbours' states, so its weight at the Fermi level can be too high.", "These states are calculated without spin–orbit coupling, which would split Pt 5d."], "values": {"filled_shells": {"Pt 5d": {"electrons_per_atom": 9.1, "centre_eV": -3.37, "lower_mark_eV": -5.7, "upper_mark_eV": -1.6}, "Ge 4s": {"electrons_per_atom": 1.5, "centre_eV": -9.7, "lower_mark_eV": -10.8, "upper_mark_eV": -3.8}, "Ge 4p": {"electrons_per_atom": 3.0, "centre_eV": -4.13, "lower_mark_eV": -6.9, "upper_mark_eV": -0.8}, "P 3p": {"electrons_per_atom": 3.6, "centre_eV": -5.5, "lower_mark_eV": -7.9, "upper_mark_eV": -1.2}}, "states_at_the_fermi_level_per_eV_per_atom": 0.45, "mean_states_per_eV_per_atom_in_ranges_from_the_fermi_level": {"−1.5 to 0 eV": 0.42, "−0.3 to 0 eV": 0.4, "0 to 0.3 eV": 0.36, "0 to 1.5 eV": 0.33}, "shares_at_the_fermi_level_percent": {"Pt 5d": 49, "Ge 4p": 11, "P 3p": 9, "Ca 3d": 7, "Ge 4s": 1, "the rest": 22}, "states_at_the_fermi_level_per_eV_per_atom_of_its_element": {"Ca 3d": 0.16, "Pt 5d": 0.37, "Ge 4s": 0.043, "Ge 4p": 0.51, "P 3p": 0.42}}, "structure": {"origin_choice": 2, "cell": {"a": 5.558, "b": 8.513, "c": 8.039}, "sites": [["Ca", "4e", 0.25, 0.5142, 0.2235], ["Pt", "4e", 0.25, 0.5029, 0.6186], ["Pt", "4f", 0.0019, 0.25, 0.5043], ["Pt", "4f", 0.0052, 0.25, 0.0287], ["Ge", "2a", 0.25, 0.25, 0.7729], ["P", "2b", 0.25, 0.75, 0.7477]], "relaxed_in": "r²SCAN", "starting_structure": "a calculated one from the Alexandria database"}, "ground_state": {"method": "r²SCAN", "program": "our DFT code", "energy_above_hull_meV_per_atom": 60, "magnetic_order": "none"}, "notes_on_the_results": {"notes": ["Within 1.5 eV of the Fermi level the density of states, per eV and atom and averaged over about 0.1 eV, is highest (0.95) at the lower end of that range. Within 1.5 eV of the Fermi level it is lowest (0.27) at +0.90 eV."]}, "run_times": {"this_property": ["Our DFT code, r²SCAN single point with density of states, 2 runs (20 atoms, 140 k-points, 768-point k-mesh for the density of states): 82 s to 2.0 min each on 16 vCPUs (Intel Xeon).", "Of these, the runs added for the analysis of the shells (methods run: r²SCAN) used 31 vCPU-minutes.", "Of these, the runs added for the analysis of the Fermi level (methods run: r²SCAN) used 22 vCPU-minutes.", "A calculation may also rest on runs that weren't added for it."]}}